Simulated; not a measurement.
{"formula": "Zn2Mn3O8", "space_group": "P6_3mc", "property": "phonon spectrum", "method": {"name": "harmonic phonons by finite displacements in r²SCAN+U", "program": "The DFT code for the forces and phonopy 4.13 for the interpolation, with our own scripts for the force constants and sums", "known_error": "In our tests of r²SCAN on magnetic insulators, mostly with a U, the highest optical frequency at Γ, without any longitudinal shift, was typically 1% from the measured one and at worst 35% (17 crystals), and the entropy, which lacks the spins' part, up to 22% too low (4)."}, "notes": ["The force constants are from frozen waves at 4 distinct wavevectors, on a superlattice that is at least 11 Å across.", "The LO–TO splitting is from Born charges and ε∞ found by perturbation theory with PBEsol+U, on the crystal as relaxed in PBEsol+U, with a U of 3.9 eV on Mn, so the longitudinal modes and the highest frequency are less sure than the rest.", "The sums over the modes are given whether or not the crystal survives to each temperature, and leave out anharmonicity, thermal expansion and the spins' part.", "An instability between the calculated wavevectors could be missed, as could a weak one to a uniform strain.", "The Debye temperature is that of a Debye spectrum with the same mean frequency, and can lie far from the usual one, which rests on the sound waves.", "The dispersion's lines are in the reciprocal axes of the conventional cell, and run from Γ up to the wave that doubles the primitive cell. A point with * is interpolated, which is least sure for the lowest branches, and can make a real mode imaginary. At ζ = 0 the longitudinal modes have their shift for that direction.", "The remaining notes are on the crystal's structure and ground state.", "In our tests on oxides, the gap in r²SCAN with a U missed measured ones by 0.5 eV on average, and was about as often too wide as too narrow.", "r²SCAN+U can choose the wrong magnetic order, or give one to a crystal that really has none."], "caution": "The crystal's structure or ground state is in some doubt; see the notes after the results.", "values": {"has_imaginary_modes": false, "highest_frequency_cm-1": 727, "optical_frequencies_at_gamma_cm-1": [79, 79, 140, 140, 142, 162, 176, 176, 183, 183, 187, 193, 193, 209, 214, 218, 220, 237, 237, 238, 238, 288, 288, 292, 292, 374, 374, 380, 386, 386, 386, 402, 402, 403, 403, 412, 422, 451, 451, 452, 452, 462, 469, 477, 477, 481, 481, 487, 491, 511, 511, 513, 513, 513, 524, 550, 559, 559, 559, 559, 570, 622, 626, 631, 631, 631, 631, 641, 641, 651, 651, 676, 700, 711, 727], "frequencies_at_zone_boundary_cm-1": {"A": [50, 50, 50, 50, 106, 106, 159, 159, 160, 160, 160, 160, 188, 188, 188, 188, 216, 216, 240, 240, 240, 240, 249, 249, 289, 289, 289, 289, 378, 378, 378, 378, 383, 383, 404, 404, 404, 404, 417, 417, 451, 451, 451, 451, 470, 470, 479, 479, 479, 479, 489, 489, 512, 512, 512, 512, 526, 526, 558, 558, 558, 558, 562, 562, 631, 631, 634, 634, 634, 634, 644, 644, 644, 644, 704, 704, 725, 725], "M": [100, 115, 117, 119, 129, 138, 147, 155, 159, 160, 162, 175, 176, 180, 190, 197, 213, 218, 219, 235, 274, 280, 284, 287, 305, 306, 310, 312, 323, 323, 327, 332, 381, 381, 383, 397, 417, 420, 435, 437, 444, 444, 459, 460, 466, 466, 471, 477, 487, 488, 503, 507, 507, 511, 517, 520, 544, 556, 572, 582, 585, 596, 600, 609, 614, 619, 620, 624, 624, 630, 646, 652, 662, 662, 689, 696, 700, 712], "L": [107, 107, 118, 118, 138, 138, 146, 146, 157, 157, 171, 171, 180, 180, 193, 193, 214, 214, 229, 229, 277, 277, 284, 284, 306, 306, 312, 312, 324, 324, 330, 330, 381, 381, 390, 390, 419, 419, 437, 437, 444, 444, 459, 459, 469, 469, 471, 471, 487, 487, 505, 505, 514, 514, 515, 515, 550, 550, 577, 577, 589, 589, 604, 604, 616, 616, 619, 619, 627, 627, 652, 652, 671, 671, 695, 695, 697, 697]}, "dispersion_cm-1": {"(ζ, 0, 0)": {"ζ = 0": [0, 0, 0, 79, 79, 140, 140, 142, 162, 176, 176, 183, 184, 187, 193, 193, 209, 214, 218, 220, 237, 237, 238, 238, 288, 289, 292, 292, 374, 375, 380, 386, 386, 386, 402, 402, 403, 412, 414, 422, 451, 452, 452, 462, 469, 472, 477, 481, 481, 487, 491, 511, 511, 513, 513, 513, 524, 548, 550, 559, 559, 559, 570, 598, 622, 626, 631, 631, 631, 639, 641, 651, 651, 676, 681, 700, 711, 727], "ζ = 1/4*": [50, 72, 108, 119, 127, 133, 135, 147, 158, 166, 172, 182, 183, 186, 192, 200, 203, 221, 223, 229, 234, 238, 243, 247, 297, 299, 307, 307, 357, 361, 362, 366, 382, 388, 390, 399, 410, 414, 427, 435, 449, 451, 454, 455, 469, 472, 472, 477, 484, 492, 496, 504, 509, 512, 512, 515, 539, 547, 561, 567, 575, 577, 585, 604, 615, 617, 620, 627, 635, 644, 647, 648, 660, 670, 692, 700, 706, 709], "ζ = 1/2": [100, 115, 117, 119, 129, 138, 147, 155, 159, 160, 162, 175, 176, 180, 190, 197, 213, 218, 219, 235, 274, 280, 284, 287, 305, 306, 310, 312, 323, 323, 327, 332, 381, 381, 383, 397, 417, 420, 435, 437, 444, 444, 459, 460, 466, 466, 471, 477, 487, 488, 503, 507, 507, 511, 517, 520, 544, 556, 572, 582, 585, 596, 600, 609, 614, 619, 620, 624, 624, 630, 646, 652, 662, 662, 689, 696, 700, 712]}, "(ζ, ζ, 0)": {"ζ = 0": [0, 0, 0, 79, 79, 140, 140, 142, 162, 176, 176, 183, 184, 187, 193, 193, 209, 214, 218, 220, 237, 237, 238, 238, 288, 289, 292, 292, 374, 375, 380, 386, 386, 386, 402, 402, 403, 412, 414, 422, 451, 452, 452, 462, 469, 472, 477, 481, 481, 487, 491, 511, 511, 513, 513, 513, 524, 548, 550, 559, 559, 559, 570, 598, 622, 626, 631, 631, 631, 639, 641, 651, 651, 676, 681, 700, 711, 727], "ζ = 1/3*": [113, 113, 114, 141, 141, 141, 145, 152, 157, 157, 175, 175, 177, 189, 189, 198, 228, 228, 234, 234, 244, 244, 270, 274, 316, 316, 321, 321, 326, 326, 342, 348, 375, 375, 382, 398, 416, 416, 421, 424, 447, 447, 459, 459, 470, 471, 475, 475, 491, 491, 503, 503, 509, 509, 512, 512, 551, 556, 571, 571, 594, 605, 611, 611, 621, 623, 626, 626, 628, 628, 645, 653, 658, 658, 692, 692, 697, 697], "ζ = 1/2": [100, 115, 117, 119, 129, 138, 147, 155, 159, 160, 162, 175, 176, 180, 190, 197, 213, 218, 219, 235, 274, 280, 284, 287, 305, 306, 310, 312, 323, 323, 327, 332, 381, 381, 383, 397, 417, 420, 435, 437, 444, 444, 459, 460, 466, 466, 471, 477, 487, 488, 503, 507, 507, 511, 517, 520, 544, 556, 572, 582, 585, 596, 600, 609, 614, 619, 620, 624, 624, 630, 646, 652, 662, 662, 689, 696, 700, 712]}, "(0, 0, ζ)": {"ζ = 0": [0, 0, 0, 79, 79, 140, 140, 142, 162, 176, 176, 183, 183, 187, 193, 193, 214, 218, 220, 237, 237, 238, 238, 254, 288, 288, 292, 292, 374, 374, 380, 386, 386, 386, 402, 402, 403, 403, 412, 422, 451, 451, 452, 452, 469, 470, 477, 477, 481, 481, 487, 491, 511, 511, 513, 513, 524, 526, 554, 559, 559, 559, 559, 570, 626, 631, 631, 631, 631, 631, 641, 641, 651, 651, 700, 703, 716, 727], "ζ = 1/4*": [26, 26, 57, 70, 70, 137, 147, 147, 161, 169, 171, 171, 185, 185, 191, 191, 215, 217, 235, 239, 239, 239, 239, 254, 288, 288, 291, 291, 375, 375, 381, 383, 383, 385, 403, 403, 404, 404, 414, 420, 451, 451, 451, 451, 469, 470, 477, 477, 480, 480, 488, 490, 512, 512, 513, 513, 525, 526, 557, 558, 558, 559, 559, 567, 628, 632, 632, 632, 633, 633, 641, 641, 649, 649, 702, 704, 718, 727], "ζ = 1/2": [50, 50, 50, 50, 106, 106, 159, 159, 160, 160, 160, 160, 188, 188, 188, 188, 216, 216, 240, 240, 240, 240, 249, 249, 289, 289, 289, 289, 378, 378, 378, 378, 383, 383, 404, 404, 404, 404, 417, 417, 451, 451, 451, 451, 470, 470, 479, 479, 479, 479, 489, 489, 512, 512, 512, 512, 526, 526, 558, 558, 558, 558, 562, 562, 631, 631, 634, 634, 634, 634, 644, 644, 644, 644, 704, 704, 725, 725]}}, "density_of_states": {"bin_width_cm-1": 40, "percent_of_modes": [0, 1, 4, 7, 8, 6, 3, 6, 4, 6, 5, 10, 10, 3, 6, 9, 5, 5, 0]}, "mean_frequency_cm-1": 406, "mean_frequency_by_element_cm-1": {"Zn": 186, "Mn": 343, "O": 484}, "debye_temperature_of_the_mean_frequency_K": 778, "widest_gap_cm-1": 0, "zero_point_energy_meV_per_atom": 75.4, "vibrational_free_energy_meV_per_atom": {"50 K": 75, "100 K": 74, "200 K": 68, "298 K": 55, "600 K": -18, "1000 K": -169}, "vibrational_entropy_J_per_K_mol_atoms": {"50 K": 0.6, "100 K": 3.0, "200 K": 9.4, "298 K": 15.6, "600 K": 30.1, "1000 K": 42.1}, "isochoric_heat_capacity_J_per_K_mol_atoms": {"50 K": 1.6, "100 K": 5.7, "200 K": 13.3, "298 K": 17.9, "600 K": 22.8, "1000 K": 24.1}, "isochoric_specific_heat_at_298_K_J_per_g_K": 0.55, "mean_on_site_force_constant_N_per_m": {"Zn": 165, "Mn": 462, "O": 242}, "rms_displacement_along_one_axis_at_298_K_Å": {"Zn": 0.073, "Mn": 0.058, "O": 0.071}, "rms_displacement_along_one_axis_at_0_K_Å": {"Zn": 0.04, "Mn": 0.035, "O": 0.051}, "rms_displacement_by_axis_at_298_K_Å": {"Zn": {"c": 0.076, "perpendicular to c": 0.071}, "Mn": {"c": 0.066, "perpendicular to c": 0.053}, "O": {"c": 0.077, "perpendicular to c": 0.068}}}, "structure": {"cell": {"a": 5.756, "c": 9.234}, "sites": [["Zn", "2b", "1/3", "2/3", 0], ["Zn", "2b", "1/3", "2/3", 0.3861], ["Mn", "6c", 0.1636, 0.8364, 0.6742], ["O", "2a", 0, 0, 0.0688], ["O", "2b", "1/3", "2/3", 0.7821], ["O", "6c", 0.158, 0.842, 0.2768], ["O", "6c", 0.482, 0.518, 0.5561]], "relaxed_in": "r²SCAN+U (U = 1.7 eV on Mn)", "starting_structure": "a calculated one from the Materials Project"}, "ground_state": {"method": "r²SCAN+U", "program": "dft", "energy_above_hull_meV_per_atom": 14, "magnetic_order": "ferromagnetic"}, "notes_on_the_results": {"notes": ["The optical frequencies at Γ are without the shift of the longitudinal modes, which takes none above the highest.", "The zone's boundary is listed only where a wave doubles the cell. The softest mode there has 41% of its kinetic energy on Mn, 30% on O and 30% on Zn, and moves the atoms mostly perpendicular to c.", "The spectrum has no gap wider than 6 cm⁻¹.", "The forces are those of its calculated ferromagnetic order at 0 K.", "The remaining notes are on the crystal's structure and ground state.", "The crystal lies 14 meV per atom above another structure of this formula, one built by analogy with a form of Co₂Mn₃O₈, in space group Pmn2_1."]}, "run_times": {"this_property": ["r²SCAN+U single point, 77 runs (spin-polarised): from 18 s (26 atoms, 144 k-points) to 2.9 min (52 atoms, 72 k-points) on 16 vCPUs (AMD EPYC), summing to 2.3 h.", "PBEsol+U single point, 2 runs (26 atoms, spin-polarised): 18 s (48 k-points) and 56 s (196 k-points) on 4 vCPUs (AMD EPYC).", "PBEsol+U relaxation (26 atoms, 100 k-points, spin-polarised, 6 steps): 21 s on 16 vCPUs (AMD EPYC).", "PBEsol+U single point with band energies, 2 runs (26 atoms, 196 k-points, spin-polarised): 21 s (bands at 19 k-points) and 34 s (bands at 61 k-points) on 16 vCPUs (AMD EPYC).", "PBEsol+U DFPT permittivity and Born charges with their ground state (26 atoms, 108 k-points, further k-points of its own for the field's response, spin-polarised): 83 s on 16 vCPUs (AMD EPYC).", "phonopy, phonon spectrum and thermal properties from given force constants (26 atoms): 6 s on 4 vCPUs (AMD EPYC).", "phonopy, phonon density of states from given force constants (26 atoms): 4 s on 4 vCPUs (AMD EPYC).", "phonopy, phonon dispersion from given force constants (26 atoms): 2 s on 4 vCPUs (AMD EPYC).", "Together these used 38 vCPU-hours."]}}